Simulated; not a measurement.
{"fragment": "PtCl2(CO)2", "formula": "PtC2O2Cl2", "covered_by": "Pt*, 28 in the cell, or 17.7 a nm²", "face": "PtSi(011)", "about": "Part of a network of reactions for the thermal atomic layer deposition of PtSi on itself. The slab was cut from the crystal at rev-vdW-DF2's lattice (a = 5.657, b = 3.626, c = 5.967 Å), and is 8.2 Å thick, with its lowest 50% of atoms held and Si outermost. In rev-vdW-DF2 it had the lowest surface energy of 37 endings of 9 low-index faces that aren't polar, each in its smallest cell, at chemical potentials midway between those of the film's equilibria with its two neighbouring solids. In rev-vdW-DF2's tests of this slab with Cl, CO and an adatom, a finer k-mesh than the energies' moved an energy of adsorption by up to 0.02 eV (1.4%), and more held layers by 0.11 eV (9.7%), where the percentages are of those energies' mean size.", "method": "Plane-wave PAW DFT in our DFT code. rev-vdW-DF2 made the structures and vibrations, from starts that learned potentials proposed, and r²SCAN+rVV10, optB88-vdW and RPBE are single points on those structures. optB88-vdW is close kin to rev-vdW-DF2, so their agreement shows little. RPBE has no dispersion, so it binds large fragments too weakly, to the slab and to each other. A star marks what is adsorbed. Energies are electronic, with no zero-point energy unless they say so. PET-MAD ran with D3 dispersion. The slab is Pt48Si48, with its lowest 48 atoms held, in a cell of 1.58 nm² by 27.5 Å, with a dipole correction. Its k-mesh is 2×2 shifted for structures and 2×2 shifted for energies, which are extrapolated from a Gaussian smearing of 0.2 eV. Each energy had a search for lower electronic states. rev-vdW-DF2's also tested for a magnet, and the other methods have spin only where it found one. In a bond or a structure the slab's atoms are marked (s) and the layer's (l), and z is from the slab's highest atom under the layer alone. Atoms count as bonded within 1.22 times the sum of their covalent radii plus 0.1 Å, and hollows of different stacking aren't told apart. Wavenumbers are with the slab held still, so by the reduced mass the stretch of a bond to one of its atoms is too low, by up to about half where that atom is much the lighter. The layer is held still too, so the stretch of a heavy atom's bond to one of its light atoms can be several times too low. The layer serves as the surface. Its atoms stay near their places in the lowest arrangement found in which all touch the slab, and none of the slab's moves by over about 1.8 Å. Each energy is taken against that layer alone. Whatever the equation names is added to the whole layer. Whether such a layer would form, or last at a process's temperature, isn't tested here.", "the_layer_alone_in_rev-vdW-DF2": {"copies_by_their_bonds": {"Pt to 1 Si": 14, "Pt to 1 Pt and 2 Si": 4, "Pt to 2 Pt and 1 Si": 4, "Pt to 1 Pt and 1 Si": 4, "Pt to 3 Pt and 2 Si": 2}, "contacts_of_bonding_length_between_copies": {"Pt–Pt": 84}, "it_rebuilds_the_face": "It moves atoms of the slab by up to about 1.1 Å."}, "known_errors": ["Against 9 binding energies of H, O and small molecules on Ru, Rh and Ir, derived from measurements, the mean absolute error was 0.33 eV (29% of the mean size) in rev-vdW-DF2, 0.49 (43%) in r²SCAN+rVV10, 0.33 (29%) in optB88-vdW and 0.29 (25%) in RPBE. In rev-vdW-DF2, all of them were too strong. RPBE's error is mostly that of NH₃ and two alkanes, which it binds too weakly or not at all. In rev-vdW-DF2, 7 differences between them of over 0.2 eV (0.61 on average) were 25% off, and 100% had the right sign. So rev-vdW-DF2 missed our pass mark (0.2 eV and 25%, with differences under 50% off and 85% right in sign). Trends between faces are barely tested. No measured case had a halogen, a precursor or a large ligand, or was on Mo or a compound.", "In all 26 whole reactions that were checked against tabulated enthalpies (of metal halides, carbonyls and RuO₄), all four methods put the way from the gaseous precursor to the film too far uphill, by a mean 1.6 to 1.9 eV a molecule (47% to 57% of the mean size). Their spread doesn't show this error, and how it's shared among the steps is unknown.", "That check is of clean faces. Among spectators only two values were checked, water's binding among O on Ru and CO's barrier to burning among O on Rh (with 0.44 of a layer, against the measured 0.5), and the mean absolute error was 0.18 eV (20% of the mean size) in rev-vdW-DF2, 0.33 (37%) in r²SCAN+rVV10, 0.18 (21%) in optB88-vdW and 0.27 (30%) in RPBE. These are too few for a pass.", "A lower arrangement may exist. A fragment that is no step's reactant has seldom had such a start.", "Of 161 random states and tops on covered faces, a search twice as long from another seed found one lower by over 0.1 eV for 29 (18%), by 1.12 eV at most, and only a higher one for 25. It found one for 1 of the 2 that had none.", "In 14 random cases with no spin in the narrower cells, VASP's r²SCAN+rVV10 gave the saddles' heights over their two ends within 0.008 eV of this program's on average (1.0% of their mean size), and 0.04 eV at worst."], "search": "The learned potential PET-MAD relaxed 112 starts, and then 96 changes to the lowest. The starts brought the free molecule down onto the layer, and as that could bond its centre to the surface, 72 more were docked. Another learned potential relaxed the lowest again, with more starts. DFT relaxed 4 of the proposed structures.", "reaction": "PtCl2(CO)2(g) → PtCl2(CO)2*", "its_energy_eV": {"covered": {"rev-vdW-DF2": -2.7, "r²SCAN+rVV10": -2.97, "optB88-vdW": -2.78, "RPBE": -1.17, "range": "1.80 eV, 75% of their mean size (0.27 eV without RPBE)", "signs": "agree"}}, "in_rev-vdW-DF2": {"bonded": "Pt to 2 Pt; C to 1 Pt (×2); Cl to 1 Pt (×2)", "bonds_to_the_slab_Å": {"Pt1–Pt(l)": [2.74, 2.76], "C2–Pt(l)": [1.95], "C4–Pt(l)": [1.93], "Cl6–Pt(l)": [2.4], "Cl7–Pt(l)": [2.57]}, "own_bonds_Å": {"Pt1–C2": 2.04, "C2–O3": 1.17, "Pt1–C4": 2.1, "C4–O5": 1.17, "Pt1–Cl6": 2.43, "Pt1–Cl7": 2.39}, "bader_charge_e": -0.46, "bader_charges_e": {"Pt1": 0.46, "C2": 0.94, "O3": -1.05, "C4": 0.93, "O5": -1.04, "Cl6": -0.35, "Cl7": -0.36}, "work_function_eV": {"the_layer_alone": 5.58, "with_it": 5.92}, "wavenumbers_cm-1": "38 42 56 72 95 101 105 142 199 218 222 238 253 302 397 418 453 471 527 1845 1878", "structure_Å": "Pt1 0.00 0.00 3.69; C2 1.08 1.72 3.80; O3 1.31 2.47 4.68; C4 1.67 -1.07 4.38; O5 2.03 -1.26 5.48; Cl6 -1.36 -1.99 3.93; Cl7 -1.98 1.32 3.88; Pt(l) 1.41 1.52 1.89; Pt(l) 2.04 -1.43 2.52; Pt(l) -0.08 -3.10 2.23; Pt(l) -2.70 2.67 1.81"}, "notes": ["So that value says nothing of the layer's effect, and isn't given."], "doubts": ["Some of these results are doubtful; see the notes after them."], "notes_on_the_results": {"doubts": ["PtCl2(CO)2* moves distant atoms of the slab or the layer by up to 0.7 Å, so its energy may include a change of the face itself.", "In rev-vdW-DF2 1 of 4 starts of PtCl2(CO)2* didn't stay as they were. The lowest of those became PtCl2(CO)* + CO*, 0.46 eV below the given state, which may be short-lived."]}, "run_times": ["a search for a fragment's layers with the learned potential PET-MAD (128 atoms): 9,086 s on 16 vCPUs (AMD EPYC).", "anneals by molecular dynamics, and relaxations with a learned potential, and not DFT (124 atoms): 121 s on one shared H100.", "relaxations with a learned potential, and not DFT, 2 runs (124 to 131 atoms): 1 to 67 s each on one shared H100.", "rev-vdW-DF2 relaxation of a slab in our DFT code, 9 runs (124 to 131 atoms): 238 to 948 s each on 16 vCPUs (AMD EPYC, Intel Xeon).", "rev-vdW-DF2 single point on a slab in our DFT code, with a search for lower electronic states, 4 runs (124 to 131 atoms): 82 to 1,051 s each on 16 vCPUs (AMD EPYC, Intel Xeon).", "a search for a fragment's poses with the learned potential PET-MAD (131 atoms): 1,646 s on 16 vCPUs (Intel Xeon).", "r²SCAN+rVV10 single point on a slab in our DFT code, with a search for lower electronic states, 2 runs (124 to 131 atoms): 376 to 641 s each on 16 vCPUs (AMD EPYC, Intel Xeon).", "optB88-vdW single point on a slab in our DFT code, with a search for lower electronic states, 2 runs (124 to 131 atoms): 150 to 173 s each on 16 vCPUs (Intel Xeon).", "RPBE single point on a slab in our DFT code, with a search for lower electronic states, 2 runs (124 to 131 atoms): 66 to 74 s each on 16 vCPUs (AMD EPYC, Intel Xeon).", "rev-vdW-DF2 force constants of an adsorbate by finite differences in our DFT code, 2 runs (131 atoms): 804 to 1,278 s each on 16 vCPUs (AMD EPYC, Intel Xeon)."]}